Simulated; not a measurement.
{"formula": "CaIrIn6", "space_group": "P4/mmm", "property": "Mössbauer parameters", "of": {"nucleus": "193Ir"}, "method": {"name": "r²SCAN", "program": "dft", "known_error": "These runs use's own PAW data, which differ from the ground state's."}, "notes": ["Spin–orbit coupling is left out, which can move the gradients at and beside Ir and In. In our tests it moved some heavy elements' by next to nothing, and Bi's in Bi₂Se₃ by over half."], "values": {"sites": {"Ir": {"isomer_shift_mm_per_s": -0.31, "quadrupole_splitting_mm_per_s": -0.24, "Vzz_1e21_V_per_m2": -1.54, "asymmetry": 0, "Vzz_axis": "along c"}}}, "structure": {"cell": {"a": 4.544, "c": 9.731}, "sites": [["Ca", "1a", 0, 0, 0], ["Ir", "1b", 0, 0, 0.5], ["In", "2h", 0.5, 0.5, 0.1417], ["In", "4i", 0, 0.5, 0.3409]], "relaxed_in": "r²SCAN", "starting_structure": "a guess, made by putting other elements into a known structure and scaling its cell"}, "ground_state": {"method": "r²SCAN", "program": "dft", "energy_above_hull_meV_per_atom": 53, "magnetic_order": "none"}, "notes_on_the_results": {"notes": ["The parameters are for atoms at rest. Velocities are for the γ ray of 73 keV. The splitting has the sign of eQVzz, for the ground level's tabulated quadrupole moment Q of +751 mb (Stone, IAEA, INDC(NDS)-0833, 2021).", "At Ir, a coarser mesh of k-points changes the quadrupole splitting by 0.05 mm/s.", "By Löwdin's projections in the DFT code, Ir's d orbitals hold 8.30 electrons, and dxy + dx²−y² − (dxz + dyz)/2 − dz² is +0.01, with z along the axis of Vzz. These counts move charge from anions to cations, so they compare only between sites with like neighbours, and to about 0.03 electron. A positive imbalance makes Vzz more positive, but uneven p orbitals, which aren't counted, often outweigh it.", "The isomer shift is against Ir metal, from the density at the nucleus by a straight line that is fitted to the measured shifts of 7 sites. So few sites make the known error itself unsure, and five of them are complex ions, which we calculated in salts of our own choice."]}, "run_times": {"this_property": ["r²SCAN single point with electric field gradients (8 atoms, 1,960 k-points): 34 s on 4 vCPUs (Intel Xeon).", "r²SCAN single point with electric field gradients on a coarser k-mesh as a check (8 atoms, 968 k-points): 53 s on 4 vCPUs (Intel Xeon).", "r²SCAN single point (8 atoms, 432 k-points): 19 s on 4 vCPUs (AMD EPYC).", "Together these used 7.1 vCPU-minutes."]}}